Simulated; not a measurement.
{"formula": "Cu2AuAl", "space_group": "I4/mmm", "property": "orbital make-up of the electronic states", "method": {"name": "r²SCAN, with Löwdin's projections of the states", "program": "our DFT code", "known_error": "In our tests on 61 crystals, our DFT code and VASP agreed within 0.05 eV on a centre and 1 point on a share nine times in ten, but another choice of orbitals often changes a share by 10 to 60% of itself, and typically moves a centre by 0.1 eV, or by 0.3 for an early metal's d and 0.7 for a metal's p."}, "notes": ["Our DFT code projects the states on free atoms' orbitals, made orthogonal by Löwdin's method, and our own script averages over energy, so counts and shares are approximate.", "A shell's centre is the mean energy of the middle 80% of its filled states, over all its element's atoms, and its marks are the means around their 10% and 90% points. Its count includes its share of the bonds, so a formally empty shell has one too.", "Energies are from the Fermi level, and states are counted down to −12 eV, or −17 for Al 3p. A shell may have gaps between its marks, so its centre is a mean and needn't be a level. Weight in a distant band can pull a mark far out, and the centre too.", "Densities of states are of both spins, and are converged to about 5%, except beside narrow peaks and in dips. Those at the Fermi level are averaged over about 0.1 eV, so beside a steep edge they take in its tail.", "These states are calculated without spin–orbit coupling, which would split Au 5d."], "caution": "Some of these results are doubtful; see the notes after them.", "structure": {"cell": {"a": 3.719, "c": 7.865}, "sites": [["Cu", "4d", 0, 0.5, 0.25], ["Au", "2a", 0, 0, 0], ["Al", "2b", 0, 0, 0.5]], "relaxed_in": "r²SCAN", "starting_structure": "a calculated one from the Alexandria database"}, "values": {"filled_shells": {"Cu 3d": {"electrons_per_atom": 9.8, "centre_eV": -3.08, "lower_mark_eV": -4.6, "upper_mark_eV": -2.1}, "Au 5d": {"electrons_per_atom": 9.6, "centre_eV": -5.77, "lower_mark_eV": -7.0, "upper_mark_eV": -3.1}, "Al 3p": {"electrons_per_atom": 2.6, "centre_eV": -4.36, "lower_mark_eV": -8.0, "upper_mark_eV": -0.7}}, "states_at_the_fermi_level_per_eV_per_atom": 0.27, "mean_states_per_eV_per_atom_in_ranges_from_the_fermi_level": {"−1.5 to 0 eV": 0.34, "−0.3 to 0 eV": 0.3, "0 to 0.3 eV": 0.23, "0 to 1.5 eV": 0.2}, "shares_at_the_fermi_level_percent": {"Al 3p": 35, "Cu 3d": 16, "Au 5d": 5, "the rest": 43}, "states_at_the_fermi_level_per_eV_per_atom_of_its_element": {"Cu 3d": 0.087, "Au 5d": 0.058, "Al 3p": 0.37}}, "ground_state": {"method": "r²SCAN", "program": "our DFT code", "energy_above_hull_meV_per_atom": 0, "magnetic_order": "none"}, "notes_on_the_results": {"notes": ["Within 1.5 eV of the Fermi level the density of states, per eV and atom and averaged over about 0.1 eV, is highest (0.37) at −1.10 eV. Within 1.5 eV of the Fermi level it is lowest (0.15) at +0.95 eV.", "The rest of the states lies in shells that aren't named, such as most elements' outer s, or in no orbital, as between the atoms. At the Fermi level it is so large that the named shells are a poor description. Most metals' empty p shells aren't projected on, so their neighbours' counts and shares take in part of that weight."]}, "run_times": {"this_property": ["Our DFT code, r²SCAN single point with density of states (4 atoms, 11×11×11 k-mesh, 20×20×20 k-mesh for the density of states): 22 s on 4 vCPUs (AMD EPYC)."]}}